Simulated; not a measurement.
{"formula": "Cr2GeS4", "space_group": "Fd-3m", "property": "electric field gradients and quadrupole couplings", "method": {"name": "r²SCAN", "program": "dft", "known_error": "In our tests on 74 crystals, none a known magnet or with a U, 83 quadrupole couplings lay typically 10% from the measured ones, but small ones can be far off, and in four salts with nearly degenerate d orbitals Fe's Mössbauer splittings were mostly 1.6 to 3 times too large."}, "notes": ["The gradients are for atoms at rest. Vzz is the tensor's principal value of largest size. A coupling is the size of eQVzz/h, for the isotope's tabulated quadrupole moment Q (Stone, IAEA, INDC(NDS)-0833, 2021).", "The gradients are those of the magnetic state, whose order, uneven filling of the orbitals or slight distortion can give a site a gradient or an asymmetry that the structure's symmetry forbids. Where it makes a site's atoms differ, the largest is given. An NQR line leaves out the hyperfine field of that order, which would split it.", "The remaining notes are on the crystal's structure and ground state.", "Without a U, r²SCAN can turn an insulating sulfide or selenide with moments into a metal, as r²SCAN did GaV₄S₈ in our tests, though most such metals had no gap in HSE06 either.", "r²SCAN can give a metal moments that are too large, or that the real one lacks, and can choose the wrong order."], "caution": "Some of these results are doubtful; see the notes after them.", "values": {"sites": {"Cr": {"Vzz_1e21_V_per_m2": -1.24, "asymmetry": 0.0, "isotope": "53Cr", "quadrupole_coupling_size_MHz": 4.49, "highest_NQR_line_MHz": 2.25}, "Ge": {"Vzz_1e21_V_per_m2": 0.0}, "S": {"Vzz_1e21_V_per_m2": 6.85, "asymmetry": 0.0, "Vzz_axis": "along ⟨111⟩ (towards a neighbouring Ge)", "isotope": "33S", "quadrupole_coupling_size_MHz": 11.5, "highest_NQR_line_MHz": 5.75}}}, "structure": {"origin_choice": 2, "cell": {"a": 10.28}, "sites": [["Cr", "16c", 0, 0, 0], ["Ge", "8b", 0.375, 0.375, 0.375], ["S", "32e", 0.2356, 0.2356, 0.2356]], "relaxed_in": "r²SCAN", "starting_structure": "a calculated one from the Open Quantum Materials Database"}, "ground_state": {"method": "r²SCAN", "program": "dft", "energy_above_hull_meV_per_atom": 86, "magnetic_order": "ferromagnetic"}, "notes_on_the_results": {"notes": ["Among the atoms of S, Vzz lies along 4 different directions.", "By Löwdin's projections, S's p orbital along the axis of Vzz holds 1.40 electrons, and the two across it 1.62 each on average. These counts move charge from anions to cations, so they compare only between sites with like neighbours, and to about 0.03 electron. In our tests such counts followed large changes of a gradient, but not always those of about 10%.", "At Cr, a coarser mesh of k-points may change the gradient by up to a quarter, or by 0.04 × 10²¹ V/m² where it is small."]}, "run_times": {"this_property": ["r²SCAN single point with electric field gradients (14 atoms, 9×9×9 k-mesh, spin-polarised): 17 s on 16 vCPUs (AMD EPYC).", "r²SCAN single point with electric field gradients (14 atoms, 7×7×7 k-mesh, spin-polarised): 36 s on 4 vCPUs (AMD EPYC).", "r²SCAN single point (14 atoms, 8×8×8 k-mesh, spin-polarised): 19 s on 16 vCPUs (AMD EPYC).", "Together these used 12 vCPU-minutes."]}}